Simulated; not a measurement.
{"fragment": "SiI3OCH3", "formula": "SiCH3OI3", "face": "HfSi(210)", "about": "Part of a network of reactions for the thermal atomic layer deposition of HfSi on itself. The slab was cut from the crystal at rev-vdW-DF2's lattice (a = 6.878, b = 3.778, c = 5.234 Å), and is 6.0 Å thick, with its lowest 42% of atoms held and Si outermost. In rev-vdW-DF2 it had the lowest surface energy of 39 endings of 9 low-index faces that aren't polar, each in its smallest cell, at chemical potentials midway between those of the film's equilibria with its two neighbouring solids. In rev-vdW-DF2's tests of this slab with Cl, CO and an adatom, a finer k-mesh than the energies' moved an energy of adsorption by up to 0.004 eV (0.2%), a wider cell (where the site was the same) by 0.009 eV (0.5%), and more held layers by 0.07 eV (4.1%), where the percentages are of those energies' mean size.", "method": "Plane-wave PAW DFT. rev-vdW-DF2 made the structures and vibrations, from starts that learned potentials proposed, and r²SCAN+rVV10, optB88-vdW and RPBE are single points on those structures. optB88-vdW is close kin to rev-vdW-DF2, so their agreement shows little, and RPBE has no dispersion, so it binds large fragments too weakly. A star marks what is adsorbed. Each fragment is alone in its cell on a clean face, where a film that grows is crowded and rough. Energies are electronic, with no zero-point energy unless they say so. The slab is Hf24Si24, with its lowest 20 atoms held, in a cell of 1.07 nm² by 25 Å, with a dipole correction. Its k-mesh is 2×2 shifted for structures and 3×3 for energies, which are extrapolated from a Gaussian smearing of 0.2 eV. Each energy had a search for lower electronic states. rev-vdW-DF2's also tested for a magnet, and the other methods have spin only where it found one. Free molecules and solids were relaxed in rev-vdW-DF2 too, in cells and meshes of their own, and each method has one cutoff for them and the slab. Atoms count as bonded within 1.22 times the sum of their covalent radii plus 0.1 Å, and hollows of different stacking aren't told apart. Wavenumbers are with the slab held still, so by the reduced mass the stretch of a bond to one of its atoms is too low, by up to about half where that atom is much the lighter.", "search": "The learned potential PET-MAD relaxed 112 starts, which were made by bringing the free molecule down onto the face, and as that could put its centre on the slab, 72 more that were docked. It then tried 96 changes to the lowest. Another learned potential relaxed 144 more starts. DFT relaxed 5 of the proposed structures.", "known_errors": ["Against 9 binding energies of H, O and small molecules on Ru, Rh and Ir, derived from measurements, the mean absolute error was 0.33 eV (29% of the mean size) in rev-vdW-DF2, 0.49 (43%) in r²SCAN+rVV10, 0.33 (29%) in optB88-vdW and 0.29 (25%) in RPBE. In rev-vdW-DF2, all of them were too strong. RPBE's error is mostly that of NH₃ and two alkanes, which it binds too weakly or not at all. In rev-vdW-DF2, 7 differences between them of over 0.2 eV (0.61 on average) were 25% off, and 100% had the right sign. So rev-vdW-DF2 missed our pass mark (0.2 eV and 25%, with differences under 50% off and 85% right in sign). Trends between faces are barely tested. No measured case had a halogen, a precursor or a large ligand, or was on Mo or a compound.", "A random 75 early fragments were searched again, about three times as hard and from another seed. In rev-vdW-DF2 that found a state over 0.1 eV lower (3% of a mean formation energy) in 6 of them, by at most 0.8 eV. The larger ones among them had had about 50 to 65 starts on PET-MAD, where later ones have 112."], "first_starts_that_became_something_else_on_PET-MAD": {"SiI2OCH3* + I*": 47, "SiIOCH3* + 2 I*": 36, "SiOCH3* + 3 I*": 1}, "adsorption_energy_eV": {"reaction": "SiI3OCH3(g) → SiI3OCH3*", "rev-vdW-DF2": -2.67, "r²SCAN+rVV10": -2.57, "optB88-vdW": -2.83, "RPBE": -1.22, "range": "1.61 eV, 69% of their mean size (0.26 eV without RPBE)", "signs": "agree"}, "formation_energy_eV": {"reaction": "CH4(g) + H2O(g) + SiH4(g) + 3 HI(g) → SiI3OCH3* + 5 H2(g)", "rev-vdW-DF2": -4.44, "r²SCAN+rVV10": -4.36, "optB88-vdW": -4.72, "RPBE": -2.38, "range": "2.34 eV, 59% of their mean size (0.36 eV without RPBE)", "signs": "agree"}, "desorption": {"about": "Whole, by detailed balance with an ideal gas, assuming that every collision sticks with no barrier, on 15 sites a nm². It may react sooner. The adsorbate's atoms vibrate harmonically on a rigid slab, with imaginary modes and those under 50 cm⁻¹ raised to that, which understates the entropy of what is loosely bound.", "°C": [200, 300, 400], "rev-vdW-DF2_zero_point_change_on_adsorbing_eV": -0.03, "free_energy_of_adsorption_at_10_Pa_eV": {"rev-vdW-DF2": [-1.36, -1.09, -0.84], "r²SCAN+rVV10": [-1.25, -0.99, -0.73], "optB88-vdW": [-1.51, -1.25, -0.99], "RPBE": [0.1, 0.36, 0.62]}, "log10_rate_constant_per_s": {"rev-vdW-DF2": [-10.9, -6.1, -2.7], "r²SCAN+rVV10": [-9.8, -5.2, -2.0], "optB88-vdW": [-12.5, -7.4, -3.9], "RPBE": [4.6, 6.7, 8.1], "range": [17.1, 14.1, 12.0], "range_without_RPBE": [2.7, 2.2, 1.9]}}, "in_rev-vdW-DF2": {"bonded": "Si to 1 Si; I to 1 Hf (×3)", "bonds_to_the_slab_Å": {"Si6–Si(s)": [2.78], "I7–Hf(s)": [2.9], "I8–Hf(s)": [2.91], "I9–Hf(s)": [2.84]}, "own_bonds_Å": {"C1–H2": 1.1, "C1–H3": 1.1, "C1–H4": 1.1, "C1–O5": 1.43, "O5–Si6": 1.65, "Si6–I7": 2.77, "Si6–I8": 2.95, "Si6–I9": 3.12}, "bader_charge_e": -0.95, "bader_charges_e": {"C1": 0.49, "H2": 0.02, "H3": 0.02, "H4": 0.03, "O5": -1.36, "Si6": 1.25, "I7": -0.44, "I8": -0.47, "I9": -0.49}, "work_function_eV": {"clean": 4.4, "with_it": 4.47}, "d_band_centre_of_the_bonded_atoms_when_clean_eV": 1.36, "largest_move_of_a_slab_atom_Å": 0.18, "wavenumbers_cm-1": "21 27 30 38 43 57 69 75 89 97 102 107 121 137 163 199 265 694 1063 1135 1151 1425 1443 1445 2928 2992 3026", "poses_and_their_eV_above_it_on_the_structures_mesh": [["Si to 1 Si; I to 1 Hf (×3)", 0.0], ["Si to 1 Si; I to 2 Hf; I to 1 Hf (×2)", 0.09], ["Si to 1 Si; I to 2 Hf; I to 1 Hf (×2)", 0.12], ["O to 1 Hf; Si to 1 Si; I to 1 Hf (×2)", 0.36]], "structure_Å": "C1 0.00 0.00 5.25; H2 0.85 -0.69 5.20; H3 -0.93 -0.55 5.02; H4 -0.07 0.43 6.26; O5 0.19 1.08 4.33; Si6 0.21 1.11 2.68; I7 1.14 3.72 2.59; I8 2.74 -0.39 2.50; I9 -2.68 -0.05 2.55; Si(s) -0.47 1.46 0.01; Hf(s) 1.13 3.72 -0.31; Hf(s) 3.46 -0.93 -0.26; Hf(s) -2.84 0.17 -0.28"}, "doubts": ["Some of these results are doubtful; see the notes after them."], "notes_on_the_results": {"doubts": ["In DFT 1 of its 5 starts didn't stay whole, and the lowest of those became SiIOCH3* + 2 I*, so this minimum may be a high and short-lived one, whose energy is no guide to how strongly the face binds it."]}, "run_times": ["a search for a fragment's poses with the learned potential PET-MAD (57 atoms): 1,037 s on 16 vCPUs (Intel Xeon).", "relaxations with a learned potential, and not DFT (57 atoms): 23 s on one shared H100.", "rev-vdW-DF2 relaxation of a slab, 6 runs (48 to 57 atoms): 69 to 704 s each on 16 vCPUs (AMD EPYC, Intel Xeon).", "rev-vdW-DF2 single point on a slab, with a search for lower electronic states, 4 runs (48 to 57 atoms): 46 to 450 s each on 16 vCPUs (AMD EPYC, Intel Xeon).", "r²SCAN+rVV10 single point on a slab, with a search for lower electronic states, 2 runs (48 to 57 atoms): 94 to 151 s each on 16 vCPUs (AMD EPYC).", "optB88-vdW single point on a slab, with a search for lower electronic states, 2 runs (48 to 57 atoms): 55 to 63 s each on 16 vCPUs (AMD EPYC, Intel Xeon).", "RPBE single point on a slab, with a search for lower electronic states, 2 runs (48 to 57 atoms): 33 to 44 s each on 16 vCPUs (AMD EPYC).", "rev-vdW-DF2 force constants of an adsorbate by finite differences in the DFT code, 2 runs (57 atoms): 462 to 578 s each on 16 vCPUs (AMD EPYC)."]}